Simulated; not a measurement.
{"fragment": "Ir(acac)3", "formula": "IrC15H21O6", "covered_by": "NH*, 6 in the cell, or 3.7 a nm²", "abbreviations": {"acac": "acetylacetonate, C5H7O2"}, "face": "Ir(111)", "about": "Part of a network of reactions for the thermal atomic layer deposition of Ir on itself. The slab was cut from the crystal at rev-vdW-DF2's lattice (a = 3.859 Å), and is 11.1 Å thick, with its lowest 67% of atoms held. In rev-vdW-DF2's tests of this slab with Cl, CO and an adatom, a finer k-mesh than the energies' moved an energy of adsorption by up to 0.02 eV (1.0%), a wider cell (where the site was the same) by 0.05 eV (2.3%), and more held layers by 0.06 eV (2.9%), where the percentages are of those energies' mean size.", "method": "Plane-wave PAW DFT in our DFT code. rev-vdW-DF2 made the structures and vibrations, from starts that learned potentials proposed, and r²SCAN+rVV10, optB88-vdW and RPBE are single points on those structures. optB88-vdW is close kin to rev-vdW-DF2, so their agreement shows little. RPBE has no dispersion, so it binds large fragments too weakly, to the slab and to each other. A star marks what is adsorbed. Energies are electronic, with no zero-point energy unless they say so. PET-MAD ran with D3 dispersion. The slab is Ir150, with its lowest 100 atoms held, in a cell of 1.61 nm² by 35 Å, with a dipole correction. Its k-mesh is 2×2 shifted for structures and 3×3 shifted for energies, which are extrapolated from a Gaussian smearing of 0.2 eV. Each energy had a search for lower electronic states. rev-vdW-DF2's also tested for a magnet, and the other methods have spin only where it found one. In a bond or a structure the slab's atoms are marked (s) and the layer's (l), and z is from the slab's highest atom under the layer alone. Atoms count as bonded within 1.22 times the sum of their covalent radii plus 0.1 Å, and hollows of different stacking aren't told apart. Wavenumbers are with the slab held still, so by the reduced mass the stretch of a bond to one of its atoms is too low, by up to about half where that atom is much the lighter. The layer is held still too, so the stretch of a heavy atom's bond to one of its light atoms can be several times too low. The layer's copies are spectators, and whatever the equation names is added to them. Every structure has that same count, which stay whole on the slab but are arranged anew, and its energy is taken against the layer alone, as its own search arranged it, which needn't be the lowest way. What is added can squeeze the spectators into the rest of a small cell, which can cost more than on a wide face at this coverage. Only a metal atom that is added, bare or in a complex, may bond to spectators, and not if one of its ligands is their like. Any other bond to one counts as another species, and so as another step. Whether such a layer would form, or last at a process's temperature, isn't tested here.", "the_layer_alone_in_rev-vdW-DF2": {"copies_by_their_bonds": {"N to 3 Ir": 6}}, "known_errors": ["Against 9 binding energies of H, O and small molecules on Ru, Rh and Ir, derived from measurements, the mean absolute error was 0.33 eV (29% of the mean size) in rev-vdW-DF2, 0.49 (43%) in r²SCAN+rVV10, 0.33 (29%) in optB88-vdW and 0.29 (25%) in RPBE. In rev-vdW-DF2, all of them were too strong. RPBE's error is mostly that of NH₃ and two alkanes, which it binds too weakly or not at all. In rev-vdW-DF2, 7 differences between them of over 0.2 eV (0.61 on average) were 25% off, and 100% had the right sign. So rev-vdW-DF2 missed our pass mark (0.2 eV and 25%, with differences under 50% off and 85% right in sign). Trends between faces are barely tested. No measured case had a halogen, a precursor or a large ligand, or was on Mo or a compound.", "In all 26 whole reactions that were checked against tabulated enthalpies (of metal halides, carbonyls and RuO₄), all four methods put the way from the gaseous precursor to the film too far uphill, by a mean 1.6 to 1.9 eV a molecule (47% to 57% of the mean size). Their spread doesn't show this error, and how it's shared among the steps is unknown.", "That check is of clean faces. Among spectators only two values were checked, water's binding among O on Ru and CO's barrier to burning among O on Rh (with 0.44 of a layer, against the measured 0.5), and the mean absolute error was 0.18 eV (20% of the mean size) in rev-vdW-DF2, 0.33 (37%) in r²SCAN+rVV10, 0.18 (21%) in optB88-vdW and 0.27 (30%) in RPBE. These are too few for a pass.", "A lower arrangement may exist. A fragment that is no step's reactant has seldom had such a start.", "Of 161 random states and tops on covered faces, a search twice as long from another seed found one lower by over 0.1 eV for 29 (18%), by 1.12 eV at most, and only a higher one for 25. It found one for 1 of the 2 that had none.", "In 14 random cases with no spin in the narrower cells, VASP's r²SCAN+rVV10 gave the saddles' heights over their two ends within 0.008 eV of this program's on average (1.0% of their mean size), and 0.04 eV at worst."], "search": "The learned potential PET-MAD relaxed 56 starts, and then 32 changes to the lowest. The starts brought the free molecule down onto the layer or into a hole in it, or took its poses from the clean face, so a lower form may lie behind a barrier. One more had DFT's state on the clean face, held while the spectators settled. Another learned potential relaxed the lowest again. DFT relaxed 7 of the proposed structures.", "reaction": "Ir(acac)3(g) → Ir(acac)3*", "its_energy_eV": {"covered": {"rev-vdW-DF2": -1.22, "r²SCAN+rVV10": -2.1, "optB88-vdW": -1.28, "RPBE": 2.76, "range": "4.86 eV, 264% of their mean size (0.88 eV without RPBE)", "signs": "differ, but only by RPBE's"}, "clean": {"rev-vdW-DF2": -2.22, "r²SCAN+rVV10": -3.06, "optB88-vdW": -2.22, "RPBE": 1.53}}, "rise_from_the_clean_face_eV": {"rev-vdW-DF2": 1.0, "r²SCAN+rVV10": 0.96, "optB88-vdW": 0.94, "RPBE": 1.23, "range": "0.29 eV, 28% of their mean size (0.06 eV without RPBE)", "signs": "agree"}, "in_rev-vdW-DF2": {"bonded": "C to 1 Ir (×4); O to 1 Ir (×2)", "bonded_on_the_clean_face": "C to 1 Ir (×4); O to 1 Ir (×2)", "bonds_to_the_slab_Å": {"C8–Ir(s)": [2.21], "C10–Ir(s)": [2.18], "O15–Ir(s)": [2.13], "C36–Ir(s)": [2.22], "C38–Ir(s)": [2.17], "O43–Ir(s)": [2.15]}, "own_bonds_Å": {"C2–C6": 1.5, "Ir1–O7": 2.01, "C6–O7": 1.27, "C6–C8": 1.44, "C8–C10": 1.5, "C10–C11": 1.52, "Ir1–O15": 2.08, "C10–O15": 1.44, "C16–C20": 1.51, "Ir1–O21": 2.01, "C20–O21": 1.28, "C20–C22": 1.4, "C22–C24": 1.4, "C24–C25": 1.51, "Ir1–O29": 2.01, "C24–O29": 1.28, "C30–C34": 1.5, "Ir1–O35": 2.0, "C34–O35": 1.27, "C34–C36": 1.45, "C36–C38": 1.51, "C38–C39": 1.52, "Ir1–O43": 2.08, "C38–O43": 1.44}, "bader_charge_e": -0.68, "bader_charges_e": {"Ir1": 1.54, "C2": 0.01, "C6": 0.77, "O7": -1.07, "C8": -0.11, "C10": 0.37, "C11": 0.02, "O15": -0.95, "C16": 0.02, "C20": 0.73, "O21": -1.06, "C22": -0.05, "C24": 0.73, "C25": 0.02, "O29": -1.05, "C30": 0.0, "C34": 0.76, "O35": -1.07, "C36": -0.12, "C38": 0.37, "C39": 0.03, "O43": -0.94}, "work_function_eV": {"the_layer_alone": 4.24, "with_it": 3.26}, "wavenumbers_cm-1": "22 49 52 61 78 82 84 90 98 104 114 122 146 156 172 179 194 204 207 216 220 232 232 240 256 269 277 281 287 295 314 315 329 340 396 400 425 436 443 463 479 482 522 525 535 576 598 629 634 635 651 686 698 698 770 771 777 839 846 928 932 933 942 957 962 983 986 997 1003 1007 1014 1017 1017 1018 1023 1050 1054 1135 1140 1184 1189 1195 1264 1325 1327 1332 1333 1345 1348 1350 1363 1394 1396 1400 1408 1408 1411 1414 1417 1420 1422 1423 1427 1456 1477 1508 1520 1528 2755 2904 2906 2918 2931 2934 2951 2954 2964 2969 3001 3006 3007 3009 3011 3014 3025 3026 3051 3051 3108", "to_the_nearest_spectators_Å": ["H14–H(l) 2.27", "H9–N(l) 2.66", "H41–H(l) 2.92"], "structure_Å": "Ir1 0.00 0.00 3.38; C2 -1.21 4.09 3.22; H3 -1.04 4.86 2.45; H4 -0.84 4.46 4.19; H5 -2.28 3.90 3.30; C6 -0.47 2.81 2.90; O7 -0.91 1.79 3.51; C8 0.69 2.88 2.05; H9 1.07 3.92 2.08; C10 1.87 1.95 1.99; C11 2.97 2.26 3.01; H12 2.58 2.17 4.03; H13 3.82 1.58 2.88; H14 3.31 3.29 2.84; O15 1.46 0.57 2.01; C16 2.48 0.61 6.82; H17 2.31 0.48 7.89; H18 3.31 -0.05 6.50; H19 2.80 1.64 6.62; C20 1.26 0.28 6.01; O21 1.41 0.45 4.75; C22 0.09 -0.15 6.65; H23 0.12 -0.21 7.74; C24 -1.12 -0.51 6.04; C25 -2.30 -0.91 6.88; H26 -3.14 -0.23 6.67; H27 -2.63 -1.92 6.60; H28 -2.07 -0.89 7.95; O29 -1.35 -0.54 4.77; C30 1.08 -4.11 3.13; H31 2.17 -3.98 3.10; H32 0.79 -4.41 4.15; H33 0.79 -4.91 2.42; C34 0.38 -2.81 2.82; O35 0.88 -1.80 3.41; C36 -0.81 -2.82 1.99; H37 -1.21 -3.86 1.99; C38 -1.95 -1.85 1.97; C39 -3.06 -2.13 2.98; H40 -2.67 -2.14 4.01; H41 -3.84 -1.36 2.90; H42 -3.52 -3.11 2.75; O43 -1.50 -0.48 2.02; Ir(s) -0.02 2.56 -0.02; Ir(s) 2.65 2.39 0.00; Ir(s) 1.34 0.07 -0.06; Ir(s) 0.04 -2.36 -0.01; Ir(s) -2.70 -2.23 -0.03; Ir(s) -1.33 0.07 -0.05; H(l) 5.40 3.99 2.26; N(l) 1.39 6.41 1.22; H(l) -6.69 -1.42 2.26"}, "run_times": ["a search for a fragment's layers with the learned potential PET-MAD (200 atoms): 5,851 s on 16 vCPUs (AMD EPYC).", "anneals by molecular dynamics, and relaxations with a learned potential, and not DFT (162 atoms): 202 s on one shared H100.", "relaxations with a learned potential, and not DFT, 2 runs (162 to 205 atoms): 1 to 3 s each on one shared H100.", "rev-vdW-DF2 relaxation of a slab in our DFT code, 12 runs (162 to 205 atoms): 219 to 4,212 s each on 16 vCPUs (AMD EPYC, Intel Xeon).", "a run of our DFT code that needed more memory, 2 runs (162 atoms): 349 to 364 s each on 16 vCPUs (AMD EPYC, Intel Xeon).", "rev-vdW-DF2 single point on a slab in our DFT code, with a search for lower electronic states, 3 runs (162 to 205 atoms): 880 to 1,221 s each on 32 vCPUs (AMD EPYC).", "a search for a fragment's poses with the learned potential PET-MAD (193 atoms): 1,381 s on 16 vCPUs (AMD EPYC).", "a search for a fragment's poses among spectators with the learned potential PET-MAD (205 atoms): 1,225 s on 16 vCPUs (AMD EPYC).", "a search for spectators' places around a held fragment with the learned potential PET-MAD (205 atoms): 180 s on 16 vCPUs (AMD EPYC).", "r²SCAN+rVV10 single point on a slab in our DFT code, with a search for lower electronic states (162 atoms): 1,144 s on 16 vCPUs (AMD EPYC).", "optB88-vdW single point on a slab in our DFT code, with a search for lower electronic states (162 atoms): 1,175 s on 16 vCPUs (Intel Xeon).", "RPBE single point on a slab in our DFT code, with a search for lower electronic states (162 atoms): 275 s on 16 vCPUs (AMD EPYC).", "rev-vdW-DF2 single point on a slab in our DFT code, with a search for lower electronic states (162 atoms): 127 s on 16 vCPUs (AMD EPYC).", "a run of our DFT code that needed more memory (205 atoms): 1,190 s on 32 vCPUs (Intel Xeon).", "rev-vdW-DF2 single point on a slab in our DFT code, with a search for lower electronic states (205 atoms): 1,615 s on 60 vCPUs (Intel Xeon).", "rev-vdW-DF2 force constants of an adsorbate by finite differences in our DFT code, 8 runs (205 atoms): 2,261 to 7,141 s each on 16 vCPUs (AMD EPYC, Intel Xeon).", "r²SCAN+rVV10 single point on a slab in our DFT code, with a search for lower electronic states (205 atoms): 543 s on 32 vCPUs (AMD EPYC).", "optB88-vdW single point on a slab in our DFT code, with a search for lower electronic states (205 atoms): 515 s on 32 vCPUs (Intel Xeon).", "RPBE single point on a slab in our DFT code, with a search for lower electronic states (205 atoms): 357 s on 32 vCPUs (Intel Xeon)."]}